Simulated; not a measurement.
{"reaction": "[Pd(C₃H₃O₄)(H₂O)₃]⁺ ⇌ [Pd(C₃H₂O₄)(H₂O)₂] + H₂O + H⁺", "what": "Loss of a proton from Pd(II) with 1 × malonate, at a net charge of +1", "ligand": {"name": "malonate", "as_a_neutral_molecule": "C₃H₄O₄", "SMILES_without_its_movable_protons,_and_with_its_donors_numbered": "[O-:1]C(=[O:2])CC([O-:3])=[O:4]"}, "about": "An equilibrium in water at 25 °C and infinite dilution, of the sort that decides what wet etches, cleans and polishes dissolve and keep in solution. A complex here has one central atom, and is given in its lowest form found, with whatever number of bound waters that has. Ions and ligands are crossed to fill series, so many of these species would really precipitate, polymerise or react further, or form too slowly to be seen, and none of that is considered.", "series": ["Loss of a proton from M(II) with 1 × malonate, at a net charge of +1", "Loss of a proton from Pd(II) with 1 × L, at a net charge of +1", "Loss of a proton from Pd(II) with n × malonate, at a net charge of +3 − 2n", "Loss of a proton from Pd(II) with 1 × malonate, at a net charge of q"], "method": {"solvent": "There are two models of the water, both inside a continuum. The fuller one gives each solute 12 explicit outer waters, beyond any that are bound to its centre. The other has no outer waters. The continuum has no hydrogen bonds, and hydrates small or highly charged ions too weakly, so without outer waters a reaction that neutralises charge is often too favourable by many powers of ten.", "structures": "The learned potential OrbMol-v2, with a cheap continuum and corrections from DFT, searched the number of bound waters, the donors, the protons' places, the shape and the conformation. The lowest forms were then relaxed in B3LYP-D4 by PySCF, in C-PCM water with SMD's radii, with def2-SVP on H to F, def2-TZVP on heavier atoms (less the main groups' f functions), and diffuse functions on N, chalcogens and halogens. They were ranked by their free energy in ωB97M-V, the main method, less 8 kJ/mol for each bound water, which is our estimate of its gain from outer waters. The lowest was given outer waters, as were any close second and any likely form with one or two more bound waters, which may last only among outer ones. The lowest of those was then taken, by that method and the potential's vibrations, or by DFT's own where those were in doubt. It's used in every method. The model with no outer waters uses the form from which that cluster was begun, which needn't be its own lowest. Except under its clusters, a species is described below as it is with no outer waters.", "outer_waters": "The learned potential searched about 250 arrangements of the outer waters on that form, and B3LYP-D4 relaxed the whole of the likeliest cluster in which the solute keeps its protons and ligands. Its vibrations are from one-sided differences of DFT's forces, less the potential's estimate of their anharmonic error. A solute X has the chemical potential of X(H₂O)₁₂, less that of (H₂O)₁₂ at a twelfth of the liquid's concentration. One minimum so stands for the liquid's many arrangements. Bound waters may come off as it relaxes, which leaves more than 12 outer ones, and those further ones are subtracted at water's own chemical potential. The solute's conformation isn't searched again among the waters, so it may keep an inner hydrogen bond that they would really open. A free ligand, or an ion with only water's ligands, usually has the mean of two or three independent searches. Any CCSD(T) value with outer waters is ωB97M-V's, plus what CCSD(T) changes in the reaction without them, in which each proton is for this counted as H₃O⁺ less H₂O. There is none if a species has another form among the waters.", "free_energies": "All methods share the terms for nuclear motion: a rigid rotor with B3LYP-D4's unscaled harmonic vibrations, from differences of its forces, with Grimme's free-rotor entropy for modes under about 100 cm⁻¹. Small imaginary wavenumbers, which waters' nearly free turns often give, count as real. The terms include the spin's multiplicity and the symmetry number, which for a complex and its clusters is that of its donors on the nearest ideal polyhedron, halved if it's chiral and its ligand isn't. A linear complex has the whole molecule's, if that is larger. Other forms, conformers and orbital degeneracy aren't counted. Solutes are at 1 mol/L, and water is the pure liquid.", "energies": "Final energies are single points by PySCF, in the def2-TZVPD basis with density fitting, in SMD's continuum of water at 25 °C, with SMD18's radii for Br and I and at least 2 Å for each metal. Elements past Kr have def2's scalar-relativistic core potentials, and there is no other relativity, no spin–orbit coupling and no counterpoise correction. The second continuum is C-PCM, with 1.2 times the van der Waals radii (1.32 Å for H, and at least 2.4 Å for metals) and no surface tensions. The values in a vacuum are on the same structures. There most ions with two or more negative charges don't bind their last electrons, which only the basis holds in. CCSD(T) is a composite estimate of its basis limit in a vacuum, with ωB97M-V's solvation energy added: Hartree–Fock in quadruple zeta, MP2's correlation extrapolated from triple and quadruple zeta (both by PySCF), and Psi4's DLPNO-CCSD(T) less its local MP2 in triple zeta, with its normal cut-offs, but for a tight one on pairs and looser ones on triples. The bases are jun-cc-pV(n+d)Z for H, B to F and Al to Cl, cc-pwCVnZ for the d block, and aug-cc-pwCVnZ less its highest diffuse shell for the heavier p block, with core potentials from Cu on. The d block's outer cores and the heavier p block's d shells are correlated, and other cores are frozen. On 14 small reactions of ours, the local approximation was 0.014 eV (0.6% of their mean size) from canonical CCSD(T) on average, and at most 0.04 eV (3%), and bound every complex a little too weakly.", "water": "With outer waters, a water molecule's chemical potential is the step from (H₂O)₁₂ to (H₂O)₁₃, by the means of about 16 searches of each. Without them, it's that of one molecule in the continuum, at 55.34 mol/L.", "protons": "With outer waters, the proton's chemical potential is calculated, as the step from (H₂O)₁₂ to H⁺(H₂O)₁₂. Without them it isn't calculated: its hydration free energy is −1112.5 kJ/mol, which Tissandier and colleagues derived from measurements (as given by Kelly, Cramer and Truhlar, J. Phys. Chem. B 111, 408).", "properties": "Charges, spins and Wiberg's bond orders are of ωB97M-V's orbitals in SMD, in intrinsic atomic orbitals that are built on the free atoms' Hartree–Fock orbitals. The frontier levels are that calculation's too, where the lowest empty one is often a diffuse state, and the dipole is about the centre of mass.", "tests": "Of 464 species that were searched again with twice the starts, 13 came out over 14 kJ/mol lower with outer waters, which is 2.5 powers of ten in a constant, and 13 as much higher. The largest fall was 25 kJ/mol. Of 925 searches of outer waters on ions that had several, 1 ended over 25 kJ/mol above their middle one, or the lower of two. Such a stray is left out, but wouldn't be noticed in a complex with a ligand, which nearly always has only one. In 189 reactions with no outer waters, ωB97M-V/def2-QZVPPD was 2.9 kJ/mol from the main method on average (4.2% of their free energies' mean size). In 189 reactions with no outer waters, ωB97M-V by Psi4 was 0.9 kJ/mol from the main method on average (1.3% of their free energies' mean size).", "runs": "The runs below include those on rival forms, whose warnings needn't apply to the forms that are used."}, "species": [{"species": "[Pd(C₃H₃O₄)(H₂O)₃]⁺", "spin": "singlet", "spins_tried": ["singlet"], "coordination_number": 4, "shape": "square planar", "opposite_each_other": ["H₂O and H₂O", "H₂O and carboxyl O of C₃H₃O₄"], "bonds_to_the_centre": [{"donor": "carboxyl O of C₃H₃O₄", "B3LYP-D4_lengths_Å": [1.999], "ωB97M-V_bond_orders": [0.41]}, {"donor": "H₂O", "B3LYP-D4_lengths_Å": [2.035, 2.058, 2.063], "ωB97M-V_bond_orders": [0.35, 0.31, 0.29]}], "ωB97M-V_charges_e": {"Pd": 1.06, "C₃H₃O₄": -0.6, "H₂O, on average": 0.18}, "the_ligands'_movable_protons_are_on": {"carboxyl O": 1}, "most_positive_proton": {"on": "O", "ωB97M-V_charge_e": 0.452, "B3LYP-D4_bond_length_Å": 0.975}, "ωB97M-V_levels_eV": {"highest filled": -10.592, "lowest empty": -0.805}, "ωB97M-V_dipole_D": 21.59, "CCSD_T1_diagnostic": 0.0182, "symmetry_number": 2, "searched": {"relaxations by the learned potential": 220, "constitutions ranked by DFT": 16}, "B3LYP-D4_atoms_Å": "Pd 0.000 0.000 0.000; O 2.551 -4.801 -1.655; C 3.533 -3.915 -1.708; O 4.610 -4.206 -2.199; C 3.291 -2.539 -1.107; C 1.865 -2.151 -0.768; O 1.699 -0.903 -0.540; O 0.964 -3.017 -0.704; H 3.867 -2.500 -0.165; H 3.739 -1.782 -1.765; O -1.157 -1.669 -0.130; O -1.694 1.066 0.504; O 1.129 1.713 0.159; H 1.742 -4.363 -1.259; H -1.794 -1.604 -0.865; H -0.500 -2.390 -0.377; H -2.295 0.563 1.084; H -1.505 1.898 0.974; H 2.080 1.533 0.040; H 1.049 2.142 1.031", "its_clusters_with_outer_waters": [{"hydrogen_bonds_given_to_the_outer_waters": 6, "hydrogen_bonds_taken_from_them": 5, "ωB97M-V_charge_on_them_e": 0.47, "B3LYP-D4_bonds_to_the_centre_Å": {"carboxyl O of C₃H₃O₄": [2.001], "H₂O": [2.034, 2.047, 2.066]}}], "the_first_cluster's_B3LYP-D4_atoms_Å": "Pd 0.000 0.000 0.000; O 3.194 -3.258 -1.281; C 3.325 -3.146 0.032; O 4.343 -2.664 0.508; C 2.167 -3.625 0.883; C 0.973 -2.677 0.816; O 1.268 -1.490 0.421; O -0.156 -3.076 1.143; H 1.837 -4.624 0.568; H 2.493 -3.680 1.932; O -1.659 -1.157 0.209; O -1.197 1.585 -0.567; O 1.603 1.273 -0.064; H 2.282 -3.608 -1.597; H -2.044 -1.449 -0.701; H -1.297 -1.985 0.636; H -1.320 2.164 0.242; H -0.692 2.109 -1.246; H 2.515 0.837 -0.043; H 1.522 1.860 0.750; O 0.604 2.524 -2.309; H 0.782 3.424 -2.623; H 1.251 2.345 -1.594; O -3.367 0.550 1.740; H -2.779 -0.129 1.347; H -3.838 0.895 0.953; O -4.548 -0.310 -2.926; H -4.411 0.400 -2.252; H -4.368 0.113 -3.779; O -1.641 2.663 1.803; H -2.289 1.923 1.950; H -2.144 3.485 1.901; O 4.022 0.292 -0.179; H 4.012 -0.034 -1.112; H 4.168 -0.517 0.342; O -4.005 1.463 -0.906; H -3.026 1.534 -0.929; H -4.329 2.370 -1.018; O 0.941 -4.058 -2.208; H 0.307 -4.351 -1.536; H 0.494 -3.311 -2.688; O 1.272 0.129 -3.699; H 1.030 0.970 -3.260; H 2.137 -0.142 -3.316; O -0.283 -2.038 -3.551; H 0.262 -1.202 -3.590; H -0.428 -2.297 -4.474; O -2.557 -1.974 -2.038; H -1.783 -1.951 -2.651; H -3.248 -1.384 -2.429; O 3.683 -0.823 -2.664; H 4.415 -0.875 -3.298; H 3.574 -1.731 -2.312; O 1.122 2.800 2.026; H 0.140 2.737 2.076; H 1.447 2.436 2.863"}, {"species": "[Pd(C₃H₂O₄)(H₂O)₂]", "spin": "singlet", "spins_tried": ["singlet"], "coordination_number": 4, "shape": "square planar", "opposite_each_other": ["H₂O and carboxyl O of C₃H₂O₄", "H₂O and carboxyl O of C₃H₂O₄"], "bonds_to_the_centre": [{"donor": "carboxyl O of C₃H₂O₄", "B3LYP-D4_lengths_Å": [1.984, 1.984], "ωB97M-V_bond_orders": [0.43, 0.43]}, {"donor": "H₂O", "B3LYP-D4_lengths_Å": [2.084, 2.084], "ωB97M-V_bond_orders": [0.26, 0.26]}], "ωB97M-V_charges_e": {"Pd": 1.01, "C₃H₂O₄": -1.37, "H₂O, on average": 0.18}, "most_positive_proton": {"on": "O", "ωB97M-V_charge_e": 0.448, "B3LYP-D4_bond_length_Å": 0.974}, "ωB97M-V_levels_eV": {"highest filled": -10.059, "lowest empty": -0.242}, "ωB97M-V_dipole_D": 19.03, "CCSD_T1_diagnostic": 0.0211, "symmetry_number": 2, "searched": {"relaxations by the learned potential": 440, "constitutions ranked by DFT": 31}, "B3LYP-D4_atoms_Å": "Pd 0.000 0.000 0.000; O 0.861 -0.128 -1.783; C 1.540 -1.174 -2.158; O 2.081 -1.214 -3.265; C 1.617 -2.364 -1.210; C 2.044 -2.044 0.217; O 1.415 -1.098 0.852; O 2.941 -2.689 0.765; H 2.286 -3.122 -1.630; H 0.600 -2.792 -1.152; O -1.505 1.164 -0.852; O -0.937 0.165 1.854; H -1.272 1.458 -1.751; H -1.694 1.977 -0.350; H -0.384 -0.187 2.575; H -1.142 1.084 2.105", "its_clusters_with_outer_waters": [{"hydrogen_bonds_given_to_the_outer_waters": 4, "hydrogen_bonds_taken_from_them": 5, "ωB97M-V_charge_on_them_e": 0.07, "B3LYP-D4_bonds_to_the_centre_Å": {"carboxyl O of C₃H₂O₄": [1.985, 1.988], "H₂O": [2.056, 2.06]}}], "the_first_cluster's_B3LYP-D4_atoms_Å": "Pd 0.000 0.000 0.000; O 1.433 -0.117 -1.369; C 1.920 -1.207 -1.856; O 2.889 -1.171 -2.631; C 1.261 -2.538 -1.523; C 0.904 -2.777 -0.067; O 0.240 -1.886 0.580; O 1.212 -3.849 0.490; H 1.887 -3.357 -1.892; H 0.307 -2.557 -2.082; O -0.233 1.966 -0.555; O -1.449 0.167 1.454; H 0.653 2.405 -0.773; H -0.695 2.479 0.163; H -1.151 -0.267 2.318; H -1.658 1.125 1.630; O -0.705 -1.045 3.658; H -0.242 -0.444 4.263; H -0.065 -1.777 3.486; O -3.618 -1.088 0.228; H -4.302 -1.285 0.885; H -2.877 -0.696 0.740; O 1.161 -3.036 3.163; H 1.414 -3.721 3.799; H 1.126 -3.473 2.280; O 3.671 1.517 -2.818; H 3.613 1.777 -3.750; H 3.399 0.567 -2.800; O 2.790 -0.830 2.489; H 2.277 -1.607 2.799; H 3.382 -0.617 3.225; O -4.327 1.106 -1.333; H -3.528 1.312 -1.866; H -4.088 0.313 -0.799; O -2.039 2.064 -2.648; H -1.667 1.736 -3.480; H -1.323 1.978 -1.977; O -4.036 3.444 0.108; H -4.233 2.578 -0.328; H -3.695 3.993 -0.636; O 2.080 3.027 -1.152; H 2.620 2.480 -1.779; H 2.012 3.901 -1.567; O -1.808 2.810 1.412; H -2.670 3.098 0.986; H -1.620 3.435 2.128; O -2.960 4.635 -2.187; H -2.573 3.770 -2.460; H -2.199 5.216 -2.039; O 2.638 -5.857 -0.780; H 2.129 -5.145 -0.330; H 2.730 -6.553 -0.112"}], "run_times": ["a search by a learned potential (OrbMol-v2, with a cheap continuum), with single points and forces by B3LYP-D4 in C-PCM water in PySCF, 3 runs (19 to 23 atoms): 153 to 340 s each on 16 vCPUs (AMD EPYC, Intel Xeon).", "relaxation of the likeliest forms by B3LYP-D4 in C-PCM water, in PySCF, 4 runs (19 to 23 atoms): 165 to 706 s each on 8 vCPUs (AMD EPYC, Intel Xeon).", "a search by a learned potential (OrbMol-v2, with a cheap continuum), with single points by B3LYP-D4 in C-PCM water in PySCF (3 atoms): 18 s on 8 vCPUs (AMD EPYC).", "relaxation of the likeliest forms by B3LYP-D4 in C-PCM water, in PySCF (3 atoms): 17 s on 4 vCPUs (AMD EPYC).", "vibrations by B3LYP-D4 in C-PCM water, in PySCF (3 atoms): 5 s on 4 vCPUs (AMD EPYC).", "def2-TZVPD single points in PySCF, in four functionals in SMD water, and in ωB97M-V also in C-PCM and a vacuum, 8 runs (3 to 20 atoms): 11 to 1,005 s each on 4 vCPUs (AMD EPYC).", "vibrations by B3LYP-D4 in C-PCM water, in PySCF, 3 runs (16 to 20 atoms): 219 to 381 s each on 16 vCPUs (AMD EPYC).", "a search of outer waters by a learned potential (OrbMol-v2, with a cheap continuum), 2 runs (52 to 56 atoms): 656 to 1,074 s each on 32 vCPUs (AMD EPYC, Intel Xeon).", "relaxation with outer waters by B3LYP-D4 in C-PCM water, in PySCF, 2 runs (52 to 56 atoms): 862 to 1,463 s each on 16 vCPUs (AMD EPYC, Intel Xeon).", "vibrations with outer waters by B3LYP-D4 in C-PCM water, in PySCF, 5 runs (52 to 56 atoms): 1,528 to 2,737 s each on 32 vCPUs (AMD EPYC, Intel Xeon).", "def2-TZVPD single points in PySCF, in three functionals in SMD water, 2 runs (52 to 56 atoms): 890 to 1,329 s each on 32 vCPUs (AMD EPYC)."]}